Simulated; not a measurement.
{"material": "amorphous Ga₃₀Se₇₀", "nominal_atomic_percent": {"Ga": 30.0, "Se": 70.0}, "how_its_cells_were_made": "A learned potential (a NEP) cooled 6 melts of about 100 atoms (starting temperature 1200 K) at 0.7 K/ps, under 0.3 GPa, and another, PET-MAD, annealed them. VASP, in r²SCAN+rVV10 without spin, then relaxed each glass's atoms and volume at 0 K. The melts were cooled under a load, which was chosen to bring six trial glasses near their measured densities. So fast a quench leaves more disorder than a real glass has, and the composition may really crystallise or unmix.", "cell": "Number 3 of 6. One cell's values scatter about the glass's.", "atoms_in_the_cell": {"Ga": 30, "Se": 70}, "structure": {"method": "A learned potential's quench, last relaxed in r²SCAN+rVV10 by our DFT code.", "cubic_cell_side_angstrom": 13.97, "positions_angstrom": {"Ga": [[10.65, 8.94, 0.36], [3.67, 4.6, 0.44], [6.01, 12.39, 7.98], [2.61, 0.28, 5.73], [6.6, 5.42, 0.91], [6.44, 5.5, 4.61], [3.08, 6.35, 6.35], [6.05, 11.66, 10.94], [4.19, 7.65, 2.85], [11.78, 12.15, 4.36], [8.93, 2.85, 4.3], [13.58, 12.83, 6.95], [8.03, 8.4, 2.82], [5.31, 1.17, 11.3], [12.54, 2.65, 8.0], [6.02, 8.82, 6.12], [8.15, 9.07, 9.22], [10.67, 3.0, 10.53], [12.87, 6.41, 13.3], [11.53, 9.05, 10.41], [2.85, 13.33, 9.17], [11.68, 12.42, 12.64], [4.45, 7.42, 9.26], [2.98, 12.68, 12.94], [13.47, 0.6, 10.37], [1.6, 8.9, 11.49], [6.5, 5.38, 8.08], [0.41, 10.06, 0.31], [10.18, 0.61, 2.47], [13.69, 4.63, 10.17]], "Se": [[3.57, 1.57, 3.92], [6.9, 13.69, 9.94], [10.27, 8.26, 8.56], [4.04, 5.17, 8.26], [5.51, 3.38, 1.36], [9.58, 11.17, 3.6], [5.3, 3.57, 11.16], [3.7, 1.05, 7.76], [7.98, 5.96, 2.86], [0.53, 2.91, 1.66], [11.34, 12.3, 6.72], [9.43, 13.31, 13.04], [0.84, 10.82, 6.01], [5.88, 0.49, 13.54], [11.58, 4.72, 9.02], [12.1, 10.93, 0.59], [8.29, 2.92, 10.59], [11.14, 3.49, 12.8], [4.21, 11.29, 9.25], [11.93, 5.71, 1.42], [11.46, 11.39, 10.48], [6.8, 6.98, 9.83], [7.29, 13.29, 4.36], [2.03, 8.53, 3.2], [2.92, 11.85, 5.48], [10.31, 4.13, 5.93], [12.37, 13.9, 2.82], [0.05, 8.59, 9.63], [11.85, 7.9, 2.2], [0.29, 0.71, 5.68], [12.11, 2.56, 5.68], [13.61, 4.26, 12.51], [7.44, 10.46, 7.24], [13.41, 10.37, 4.16], [8.79, 12.99, 1.28], [0.72, 5.93, 6.58], [2.24, 13.63, 1.21], [2.23, 10.44, 1.83], [5.71, 13.85, 6.13], [3.83, 8.6, 7.1], [11.53, 6.15, 5.01], [7.33, 3.19, 7.59], [0.87, 7.78, 13.56], [8.48, 3.24, 12.95], [8.24, 5.56, 13.19], [9.64, 2.91, 2.07], [2.94, 0.51, 11.32], [5.88, 9.29, 3.71], [11.29, 0.96, 9.29], [13.63, 5.53, 4.41], [5.34, 12.14, 13.28], [4.07, 5.61, 4.24], [7.68, 10.04, 11.31], [9.87, 9.01, 4.32], [2.05, 1.86, 0.22], [13.3, 0.23, 12.68], [4.74, 6.99, 0.61], [6.65, 3.16, 5.25], [1.19, 11.22, 12.24], [3.19, 4.18, 12.07], [1.64, 5.01, 1.7], [7.44, 6.82, 6.32], [8.29, 9.1, 0.59], [9.26, 0.51, 4.98], [0.68, 2.55, 9.24], [1.17, 6.45, 9.59], [0.53, 12.63, 9.19], [4.28, 13.83, 2.58], [3.88, 8.4, 11.31], [10.99, 7.59, 12.29]]}}, "density": {"method": "The volume that VASP's r²SCAN+rVV10 gave after the learned potential's quench.", "known_error": "It was about 4% under the measured density in 32 chalcogenide glasses and films.", "g_per_cm3": 4.64}, "thermal_conductivity": {"method": "Calculated by the harmonic theory of Allen and Feldman, in r²SCAN+rVV10 without spin, by our plane-wave PAW DFT code. That relaxed the cell's atoms again at its volume, to 0.003 eV/Å, and found its force constants by perturbation theory, at 420 eV and Γ. They were interpolated to 4×4×4 wavevectors. The long-ranged forces of the Born charges are left out in this cell, where the filled and empty levels at that k-point, which may be a defect's, lie within 0.5 eV, and the levels there are smeared by 0.05 eV. A mode's diffusivity sums its couplings to the others by the heat flux, and we gave that sum's delta function a Gaussian's standard deviation of 0.42 meV, which is four spacings of the lower half of the modes. The modes have Bose–Einstein statistics, and the structure is frozen at every temperature. Anharmonicity, the long free paths of sound waves, any electrons' heat and a film's interfaces are left out.", "known_error": "It usually reads low, and it failed its check on changes. For about 35 chalcogenide glasses and films at room temperature, it gave a median of about 0.75 of the measured value, and 0.6 to 1.15 for eight in ten. Most bulk selenides read about 0.7, as did Ge₂Sb₂Te₅, the best-measured film, while one laboratory's films and two Te-rich glasses mostly read high. It followed the changes among bulk Ge–Ga–Se glasses, but among like tellurides it did worse than assuming none. Other temperatures are unchecked, and many such glasses soften or crystallise below 600 K.", "at_300_k_w_per_m_k": 0.177, "along_x_y_and_z_at_300_k_w_per_m_k": [0.174, 0.16, 0.196], "by_temperature_w_per_m_k": {"100 K": 0.157, "150 K": 0.168, "200 K": 0.173, "250 K": 0.175, "300 K": 0.177, "400 K": 0.178, "500 K": 0.179, "600 K": 0.179}}, "run_times": ["r²SCAN+rVV10 relaxation, perturbation theory and Allen–Feldman sums in our DFT code (100 atoms): 3,239 s on 16 vCPUs (AMD EPYC)."]}